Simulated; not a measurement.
{"formula": "Ag2CdI4", "space_group": "I-42m", "property": "Bader charges", "method": {"name": "r²SCAN+rVV10, with Bader's analysis of the density", "program": "our DFT code", "known_error": "In our tests on over 100 crystals, our DFT code's and VASP's mean charges of an element differed by 0.01 e in the median, and by about 0.3 e at most, in perchlorates, where our DFT code's match a calculation with all the electrons."}, "notes": ["A Bader charge is not an oxidation state: in a salt it's usually smaller, and in an alloy it also counts how the atoms share the space.", "Our own script averages the atoms' charges, and gives any maximum of the density on a bond between two like atoms of a non-metal or metalloid to those atoms.", "The values leave out spin–orbit coupling.", "The remaining notes are on the crystal's structure and ground state.", "r²SCAN+rVV10 puts Cu's and Ag's filled d levels too high, so such a compound's gap is typically 1 to 2 eV too narrow, and can close.", "With spin–orbit coupling a gap in r²SCAN+rVV10 is usually too narrow, so it needn't be nearer the real one than the gap without."], "values": {"mean_charges_e": {"Ag": 0.33, "Cd": 0.82, "I": -0.37}, "mean_basin_volumes_Å3": {"Ag": 25.3, "Cd": 23.1, "I": 45.7}}, "structure": {"cell": {"a": 6.386, "c": 12.574}, "sites": [["Ag", "4d", 0, 0.5, 0.25], ["Cd", "2a", 0, 0, 0], ["I", "8i", 0.2339, 0.2339, 0.384]], "relaxed_in": "r²SCAN+rVV10", "starting_structure": "a calculated one from the Materials Project"}, "ground_state": {"method": "r²SCAN+rVV10", "program": "our DFT code", "energy_above_hull_meV_per_atom": 21, "magnetic_order": "none"}, "run_times": {"this_property": ["Our DFT code, r²SCAN+rVV10 single point with Bader charges (7 atoms, 147 k-points): 26 s on 4 vCPUs (AMD EPYC)."]}}